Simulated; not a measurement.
{"formula": "CaAg2Sn", "space_group": "Fm-3m", "property": "relaxed structure and formation energy", "method": {"name": "r²SCAN", "program": "dft", "known_error": "On alloys and other crystals with few anions or none in our tests, it missed measured formation enthalpies by 0.05 eV per atom and volumes by 1.5% on average. Its competing phases and elements may have used any of our builds. Put on one zero, their energies agreed within 0.13 meV per atom in nine of ten, but about one magnetic run in fifty ended in another state."}, "notes": ["A learned potential took the relaxation's first steps, and DFT finished it. No distortion of lower symmetry was looked for, except any that an order of spins or orbitals brings, so the crystal may be unstable against one.", "The values with spin–orbit coupling rest on a further run, with no atom moved. All the others leave it out.", "The hull is built from a list of measured and predicted phases of these elements, in the same method. Most of those were relaxed by a learned potential and then loosely by DFT, which in a few left the potential's cell as it was.", "In our tests the cohesive energies of 22 transition metals missed by 0.4 eV per atom on average, and a compound carries its elements' errors in proportion.", "The states at the Fermi level are averaged over about 0.1 eV.", "The formation energy is relative to fcc Ca, fcc Ag and grey Sn.", "Our list of phases has no other structure of this formula, so none was compared.", "The relaxed crystal is itself among the listed phases, one from the Materials Project.", "r²SCAN puts grey tin, the reference for Sn, about 0.1 eV per atom too far below white tin, the metal (against the real difference in Mehl et al., arXiv:2010.07168). So a metal's formation energy can be about 0.1 eV too high for each Sn atom, as our fit to measured intermetallics also finds, with a wide scatter. That changes its energy above the hull only where elemental Sn is a competing phase."], "values": {"formation_energy_eV_per_atom": -0.336, "energy_above_hull_meV_per_atom": 89, "cohesive_energy_eV_per_atom": 3.11, "band_gap_eV": 0.0, "states_at_fermi_level_per_eV_per_atom": 0.21, "unenhanced_sommerfeld_coefficient_mJ_per_K2_per_mol_of_atoms": 0.5, "density_g_per_cm3": 7.24, "volume_Å3_per_atom": 21.49, "magnetic_order": "none", "formation_energy_with_spin_orbit_eV_per_atom": -0.335, "band_gap_with_spin_orbit_eV": 0.0, "states_at_fermi_level_with_spin_orbit_per_eV_per_atom": 0.21, "dimensions_of_bonding": 3, "is_polar": false, "nearest_neighbours_Å": {"Ag–Sn": 3.03, "Ca–Ag": 3.03}, "neighbours": {"Ca": "8 Ag at 3.03 Å and 6 Sn at 3.50 Å", "Ag": "4 Ca at 3.03 Å, 4 Sn at 3.03 Å and 6 Ag at 3.50 Å", "Sn": "8 Ag at 3.03 Å and 6 Ca at 3.50 Å"}, "lowest_mixture_of_other_formulas": [{"formula": "CaAgSn", "space_group": "Imm2", "share_of_atoms": 0.75, "formation_energy_eV_per_atom": -0.566, "structure_is_by_analogy": true}, {"formula": "Ag", "share_of_atoms": 0.25}], "energy_above_that_mixture_meV_per_atom": 89}, "structure": {"cell": {"a": 7.005}, "sites": [["Ca", "4a", 0, 0, 0], ["Ag", "8c", 0.25, 0.25, 0.25], ["Sn", "4b", 0.5, 0.5, 0.5]], "relaxed_in": "r²SCAN", "before_relaxation": {"source": "a calculated one from the Open Quantum Materials Database", "space_group": "Fm-3m", "cell": {"a": 7.035}, "sites": [["Ca", "4a", 0, 0, 0], ["Ag", "8c", 0.25, 0.25, 0.25], ["Sn", "4b", 0.5, 0.5, 0.5]]}}, "notes_on_the_results": {"notes": ["No lower state came from starting with parallel spins.", "Its electrons could fill whole bands, but these overlap the next by at least 1.72 eV."]}, "run_times": {"relaxation_and_ground_state": ["The learned potential PET-MAD, first guess at the structure, which DFT may not use (4 atoms): 10 s on 4 vCPUs (AMD EPYC).", "r²SCAN single point, 4 runs (4 atoms): from 4 s (7×7×7 k-mesh, spin-polarised, light settings) to 6 s (5×5×5 k-mesh, spin-polarised) on 4 vCPUs (AMD EPYC), summing to 19 s.", "r²SCAN relaxation, 2 runs (4 atoms): 7 s (432 k-points, 4 steps) and 12 s (14×14×14 k-mesh, 3 steps) on 4 vCPUs (AMD EPYC).", "r²SCAN single point with band energies (4 atoms, 8×8×8 k-mesh, bands at 96 k-points): 7 s on 4 vCPUs (AMD EPYC).", "r²SCAN single point with density of states (4 atoms, 12×12×12 k-mesh): 10 s on 4 vCPUs (AMD EPYC).", "r²SCAN+SOC single point with density of states (4 atoms, 12×12×12 k-mesh): 12 s on 16 vCPUs (AMD EPYC).", "Together these used 7.5 vCPU-minutes."]}}